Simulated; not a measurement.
{"series": "The residual resistivity of AuAl2 (fluorite) with defects, about 6 for each 100 of all the crystal's sites", "what_changes": "the defect", "about": "These values are gathered from the members' own records, and the series may have further members that aren't given here. A pair of members is compared in the methods that have both. The methods disagree on it if two put it in opposite orders, each by more than any stated margin, and it's otherwise too close to tell if one is within that margin. Signs are counted likewise. A percentage is null where the mean size is within the margin. Agreement between methods doesn't show that they're right.", "quantities": [{"quantity": "the residual resistivity, in µΩ·cm", "methods_and_checks": ["The Kubo–Greenwood formula on plane-wave DFT in VASP, with our own extrapolation from an added scattering rate η to none, in three random supercells of about 200 sites, with their atoms at rest after relaxations by a learned potential and then PBEsol. The cells' scatter leaves a value unsure by several per cent or more, in all the methods alike, so close members' order is unsure. We didn't calculate whether a crystal would hold so much disorder. We compared about 680 of our results with about 3 defects for each 100 sites, in PBEsol, with the dilute limit by another method and program, which they needn't match exactly. In hosts with ample carriers, about 530 defects with no spin gave a median of 0.99 times that limit, with four fifths between 0.78 and 1.22 times, and all between 0.3 and 2.5. Another 70 weak scatterers, whose limit is under 5 µΩ·cm, gave 0.8 to 2.3 times, and 34 that were run with spin 0.2 to 1.9. In semimetals and other hosts with few carriers, 46 gave 0.1 to 3.3 times. That leaves out the cases that we call unresolved and ten whose guests lay in another place, and no larger amount was compared. The functionals share these errors, so their spread is no bound on them. This method narrowly passed its lab check on crystals. r²SCAN (or PBEsol, for three with moments) was off by a factor of 1.32 on average, where our limit for passing is 1.35, against the measured residual resistivities of 21 crystals with 2 to 26% of vacancies or solutes. It gave 0.6 to 1.3 times the measured value, but 3.5 times for one nitride whose perfect crystal is unstable. It put in the right order all ten pairs that differ only in amount, and whose measured values differ by over 20%. None had interstitials or exchanged atoms, and none was of NiAl, TiN, Ru, Mo, Rh or Ir."], "members": [{"member": "Al on sites of Au", "note": "Spin–orbit coupling, which these values lack, raised the resistivity of a lone defect of their sort by 31% in our other runs.", "r²SCAN": 14.4, "PBEsol": 14.6, "LDA": 14.7}, {"member": "Au on sites of Al", "note": "Spin–orbit coupling, which these values lack, raised the resistivity of a lone defect of their sort by 41% in our other runs.", "r²SCAN": 18.8, "PBEsol": 17.2, "LDA": 17.1}, {"member": "vacancies on sites of Al", "note": "Spin–orbit coupling, which these values lack, raised the resistivity of a lone defect of their sort by 34% in our other runs.", "r²SCAN": 40.5, "PBEsol": 37.9, "LDA": 37.6}, {"member": "vacancies on sites of Au", "note": "Spin–orbit coupling, which these values lack, raised the resistivity of a lone defect of their sort by 37% in our other runs. In the relaxation up to 6 of a cell's atoms on sites moved by over 0.6 Å, so many of its defects may have changed their form, and the name says only how they began.", "r²SCAN": 26.7, "PBEsol": 24.7, "LDA": 24.8}], "agreement": {"margin": 2.0, "all methods": {"on_each_member's_sign": {"agree": 4, "disagree": 0}, "on_each_pair's_order": {"agree": 6, "disagree": 0}}, "PBEsol against r²SCAN": {"on_each_member's_sign": {"agree": 4, "disagree": 0}, "on_each_pair's_order": {"agree": 6, "disagree": 0}, "mean_difference": -1.5, "mean_absolute_difference_as_percent_of_the_mean_size": 6.4, "mean_absolute_difference_in_changes_between_members_as_percent_of_their_mean_size": 10.2}, "LDA against r²SCAN": {"on_each_member's_sign": {"agree": 4, "disagree": 0}, "on_each_pair's_order": {"agree": 6, "disagree": 0}, "mean_difference": -1.55, "mean_absolute_difference_as_percent_of_the_mean_size": 6.8, "mean_absolute_difference_in_changes_between_members_as_percent_of_their_mean_size": 11.4}}}]}